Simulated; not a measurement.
{"property": "energy of a planar fault in a random alloy", "host": "Cu", "host_structure": "fcc", "alloy": "Cu(1−x)Al(x) at x = 0.167", "fault": "intrinsic stacking fault on (1 1 1)", "series": ["The intrinsic stacking fault on (1 1 1) in fcc Cu(1−x)Al(x)"], "definition": "The energy is the excess over the same cell before it slips, for each unit of area. It's the mean over six planes, each slipped in turn, with no atoms changing places, and so with no segregation. The alloy is taken as random, in the host's structure, and needn't be stable so. A negative energy means that the faulted alloy lies below the perfect one.", "method": "r²SCAN, with plane waves and PAW, in a leaning periodic cell of 72 atoms with no vacuum, and one fault in its 13 Å. The cell is a special quasirandom one of our own making, with as many guests in each plane, annealed so that their pairs, and the changes in those on slipping, are near a random alloy's. Its volume and atoms were relaxed. After each slip the atoms and the cell's height relaxed again. The plane waves faded out smoothly about a cutoff of 450 eV, with Gaussian smearing of 0.2 eV, and energies are taken to zero width. It was relaxed on 3×3×2 k-points, and its energy is on 6×6×4. The DFT code's search for lower electronic states ran on each final structure, on the coarser mesh, and included magnetic ones. PBEsol and RPBE repeated every slip as single points on r²SCAN's structures, at 360 and 360 eV. The structures were scaled by 0.997 for PBEsol and 1.027 for RPBE, which brings the pure host to that functional's own volume. There is no spin–orbit coupling, and no vibration or temperature. r²SCAN took 3 such cells, from different seeds, and the energy is their mean. The other methods took the first alone, and add r²SCAN's change from that to the mean. The details below are the first's.", "known_errors": "The changes from the pure host missed their check against six measured alloys, of Cu, Ag, Ni and Ge. All fell, as measured, but five fell too far, and the median error was 91% (19 mJ/m²). In Cu that can take the energy below zero, where the measured ones stay positive. The one semiconductor was GeSi, whose measured change is within its own error. Real alloys needn't be random. Denser k-meshes moved three metallic alloys' energies by about 2 mJ/m² or less, which is up to a third of a small one. Six pure metals in this short cell were within 3 mJ/m² of their own records, which is 16% for Ag. Dilute cells from different seeds can be alike, and then understate the error. ", "fault_energy_mJ_per_m2": {"r2SCAN": -14.6, "PBEsol": -17.2, "RPBE": -6.5}, "agreement": "The methods agree on the sign. They span 10.7, or 84% of their mean size.", "by_cell_r2SCAN_mJ_per_m2": [-11.5, -21.1, -11.3], "by_slip_mJ_per_m2": {"r2SCAN": [-15.5, 19.5, -60.9, -10.3, 42.4, -44.1], "PBEsol": [-18.7, 18.3, -65.4, -14.3, 43.3, -47.8], "RPBE": [-6.0, 24.0, -43.5, -4.1, 42.1, -32.5]}, "standard_deviation_of_single_slips_r2SCAN_mJ_per_m2": 38.4, "at_the_fault_r2SCAN": {"on_the_coarser_mesh_mJ_per_m2": -10.0, "expansion_along_the_normal_ang": 0.0, "bonds_across_a_plane": {"Al–Al": {"count": 1.0, "mean_ang": 2.692}, "Al–Cu": {"count": 10.0, "mean_ang": 2.56}, "Cu–Cu": {"count": 25.0, "mean_ang": 2.564}}}, "before_the_slip_r2SCAN": {"a_ang": 3.627, "a_over_the_host's": 1.0143, "bonds_in_the_cell": {"Al–Al": {"count": 12.0, "mean_ang": 2.717}, "Al–Cu": {"count": 120.0, "mean_ang": 2.558}, "Cu–Cu": {"count": 300.0, "mean_ang": 2.562}}, "mean_bader_charges_e": {"Cu": -0.3, "Al": 1.51}, "cell_ang": [[7.693, -4.442, 0.0], [0.0, 8.884, 0.0], [0.0, 0.0, 12.563]], "atoms_ang": ["Cu 1.297 0.738 1.063", "Cu 2.581 2.944 1.022", "Cu 3.827 0.757 1.022", "Cu 5.103 2.951 1.073", "Cu 6.392 0.707 1.083", "Cu 0.019 7.350 1.070", "Cu 1.297 5.159 1.040", "Cu 2.534 -1.478 1.058", "Cu 3.851 5.171 1.037", "Al 5.031 -1.458 0.956", "Al 6.458 -3.777 1.047", "Cu -0.016 2.948 1.063", "Cu 2.594 1.459 3.140", "Cu 3.891 3.722 3.147", "Cu 5.122 1.509 3.128", "Cu 6.437 3.708 3.142", "Cu 0.013 5.895 3.155", "Cu 1.288 -0.742 3.146", "Cu 2.576 5.943 3.130", "Cu 3.832 -0.726 3.125", "Cu 5.139 -2.957 3.122", "Al 6.353 -0.748 3.165", "Cu 0.027 1.480 3.170", "Al 1.412 3.667 3.092", "Cu 0.013 0.037 5.233", "Cu 1.312 2.235 5.260", "Cu 2.552 0.014 5.209", "Cu 3.830 2.252 5.225", "Cu 5.113 0.050 5.219", "Al 6.362 2.326 5.238", "Al 0.079 4.480 5.302", "Cu 1.289 6.697 5.236", "Cu 2.608 4.484 5.234", "Cu 3.845 -2.190 5.204", "Cu 5.133 4.507 5.223", "Cu 6.431 -2.178 5.262", "Cu 1.288 0.700 7.323", "Cu 2.591 2.978 7.341", "Cu 3.787 0.752 7.283", "Cu 5.115 2.979 7.324", "Cu 6.410 0.720 7.310", "Cu 0.004 7.394 7.324", "Cu 1.295 5.181 7.376", "Cu 2.534 -1.496 7.305", "Cu 3.846 5.183 7.315", "Al 5.048 -1.468 7.318", "Cu 6.413 -3.678 7.305", "Al 0.091 2.894 7.448", "Cu 2.519 1.486 9.421", "Cu 3.837 3.714 9.414", "Al 5.030 1.414 9.347", "Al 6.429 3.787 9.368", "Cu -0.056 5.935 9.449", "Cu 1.292 -0.756 9.403", "Cu 2.559 5.902 9.400", "Cu 3.794 -0.761 9.409", "Cu 5.116 -2.945 9.427", "Cu 6.408 -0.759 9.424", "Cu 0.020 1.473 9.489", "Cu 1.287 3.718 9.484", "Cu 0.026 -0.040 11.520", "Cu 1.282 2.214 11.541", "Cu 2.557 0.008 11.512", "Cu 3.823 2.211 11.499", "Cu 5.117 -0.018 11.470", "Al 6.350 2.183 11.622", "Cu 0.003 4.425 11.543", "Al 1.367 6.632 11.504", "Cu 2.591 4.410 11.523", "Cu 3.852 -2.243 11.467", "Cu 5.130 4.426 11.504", "Cu 6.419 -2.237 11.525"]}, "run_times": ["r²SCAN relaxation of the perfect crystal, in the DFT code (1 atoms): 12 s on 8 vCPUs (AMD EPYC).", "r²SCAN relaxation and single point of the perfect alloy, in the DFT code, 3 runs (72 atoms): 547 to 794 s each on 16 vCPUs (AMD EPYC).", "r²SCAN relaxation and single point of the alloy, slipped on one plane, in the DFT code, 18 runs (72 atoms): 358 to 611 s each on 16 vCPUs (AMD EPYC).", "PBEsol search for the perfect crystal's volume, in the DFT code (1 atoms): 4 s on 8 vCPUs (AMD EPYC).", "PBEsol single points on r²SCAN's structures, in the DFT code, 7 runs (72 atoms): 166 to 217 s each on 16 vCPUs (AMD EPYC).", "RPBE search for the perfect crystal's volume, in the DFT code (1 atoms): 6 s on 8 vCPUs (AMD EPYC).", "RPBE single points on r²SCAN's structures, in the DFT code, 7 runs (72 atoms): 133 to 191 s each on 16 vCPUs (AMD EPYC)."]}